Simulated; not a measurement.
{"formula": "KMnCuAs2", "space_group": "I-4m2", "property": "magnetic ground state among collinear orders", "method": {"name": "r²SCAN", "program": "dft", "known_error": "On metals of V to Ni other than oxides and halides in our tests, it told rightly whether a magnet has a net moment or is an antiferromagnet in 82 of 96, made strong magnets' net moments 14% too large on average, and gave moments to 13 of 22 that have no magnetic order. Its competing phases and elements may have used any of our builds. Put on one zero, their energies agreed within 0.13 meV per atom in nine of ten, but about one magnetic run in fifty ended in another state."}, "notes": ["The moments are spins alone, and a site's is that within a sphere whose radius is about 0.4 of its atom's shortest bond.", "The polarisation is averaged over about 0.1 eV.", "r²SCAN can give a metal moments that are too large, or that the real one lacks, and can choose the wrong order."], "caution": "Some of these results are doubtful; see the notes after them.", "values": {"magnetic_order": "ferromagnetic", "kind_of_order_is_decided_in_this_method": true, "net_moment_μB_per_formula_unit": 3.0, "magnetisation_T": 0.32, "site_moments_μB": {"Mn": 3.5, "Cu": -0.13, "As": -0.18}, "spin_polarisation_at_fermi_level_percent": 100, "whole_band_gap_of_the_insulating_spin_eV": 0.98, "list_of_orders": [{"order": "parallel spins", "energy_meV_per_magnetic_atom": 0}, {"order": "spins opposed in none of the Mn–Mn pairs at 4.08 Å and all at 7.21 Å", "energy_meV_per_magnetic_atom": 6.5}, {"order": "spins opposed in 1/4 of the Mn–Mn pairs at 4.08 Å and 1/4 at 7.21 Å", "energy_meV_per_magnetic_atom": 82}, {"order": "spins opposed in half of the Mn–Mn pairs at 4.08 Å and half at 7.21 Å", "energy_meV_per_magnetic_atom": 176}, {"order": "spins opposed in all of the Mn–Mn pairs at 4.08 Å and half at 7.21 Å", "energy_meV_per_magnetic_atom": 293}]}, "structure": {"cell": {"a": 4.084, "c": 13.206}, "sites": [["K", "2a", 0, 0, 0], ["Mn", "2c", 0, 0.5, 0.25], ["Cu", "2d", 0, 0.5, 0.75], ["As", "4e", 0, 0, 0.351]], "relaxed_in": "r²SCAN", "starting_structure": "a calculated one from the Alexandria database"}, "ground_state": {"method": "r²SCAN", "program": "dft", "energy_above_hull_meV_per_atom": 8}, "notes_on_the_results": {"notes": ["By their coarse meshes of k-points, the list's energies can be several meV off.", "This is the lowest state found from five collinear starts. The list's distances and energies, per Mn, are from rougher runs with fewer k-points, on the structure relaxed from parallel spins. With the two compared states relaxed and with the full k-points, the best other state lies 7.7 meV per Mn higher.", "It is a half-metal, with its gap in the minority spin."]}}